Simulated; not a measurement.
{"formula": "BiOF", "space_group": "P4/nmm", "property": "point defect", "of": {"defect": "O vacancy"}, "method": {"name": "r²SCAN supercell at one k-point, searched from several starting structures in PBEsol, corrected for its size, and set against HSE06's band edges", "program": "VASP 6.6.1, with our DFT code for the band edges and the permittivity, and pydefect 0.10.1 for the correction", "known_error": "Seven anion vacancies' levels were 0.6 eV from measured ones on average; formation energies were 0.5 eV off for Schottky and Frenkel pairs, nearly all in halides, and a like calculation of neutral oxygen vacancies was 0.8 eV off."}, "notes": ["Charges from +2 to −4 were calculated, in a supercell of 48 atoms whose images lie 9.7 Å apart. There, at one mean-value k-point, away from Γ, VASP relaxed 16 defect structures with PBEsol, and then, with r²SCAN, the best at each charge that the defect held. A relaxation stops, often at its first step in the second functional, once it is predicted to gain under 4 meV more in the first or 8 meV in the second, and that gain is counted. One that runs out of steps may have up to 50 meV left. The size correction (after Kumagai and Oba) uses a static permittivity taken as 18 to over 200 by axis. In our DFT code's perturbation theory with r²SCAN a polar vibration is too near zero in frequency to fix the permittivity, and that vibration is taken as real and very soft.", "The band edges are HSE06's, by our DFT code, 4.5 eV apart. Aligned by the mean electrostatic potential, HSE06's valence-band top lies 0.56 eV below r²SCAN's, and its conduction-band bottom 0.25 eV above r²SCAN's, whose gap is 3.70 eV with the supercell's settings. These values leave out spin–orbit coupling, which narrows the ground state's gap by 0.47 eV. Unless it is said below, a deep level stays put while those edges move, so its depth changes by that edge's shift.", "The remaining notes are on the crystal's structure and ground state.", "With spin–orbit coupling a gap in r²SCAN is usually too narrow, so it needn't be nearer the real one than the gap without."], "caution": "Some of these results are doubtful; see the notes after them.", "values": {"stable_charges": null, "transition_levels": null, "formation_energy_with_fermi_level_at_valence_band_top_eV": null, "formation_energy_with_fermi_level_in_mid_gap_eV": null}, "structure": {"origin_choice": 2, "cell": {"a": 3.741, "c": 6.217}, "sites": [["Bi", "2c", 0.25, 0.25, 0.2077], ["O", "2a", 0.75, 0.25, 0], ["F", "2c", 0.25, 0.25, 0.6531]], "relaxed_in": "r²SCAN", "starting_structure": "a measured one from the Crystallography Open Database"}, "ground_state": {"method": "r²SCAN", "program": "our DFT code", "energy_above_hull_meV_per_atom": 0, "magnetic_order": "none"}, "notes_on_the_results": {"notes": ["The defect's levels aren't settled, since at a charge of −4 the whole cell rearranged. Started from the same rearrangement, the perfect supercell falls by 0.19 eV in PBEsol, so at the search's rough settings the crystal itself isn't stable.", "The study goes on without counting those runs of the defect, so none of the numbers below is settled. Started from the distortion around one of the defect's states, the perfect supercell falls by 0.18 eV in PBEsol, and each state's energy may hold a gain of that kind. As the Fermi level rises through the gap, the defect's charge goes from +2 to 0, then −2, then −4. (+2/0) lies 3.02 eV above the valence-band top and 1.49 eV below the conduction-band bottom. It takes more than one electron at once (negative U), and there the charge +1 lies 0.37 eV higher. (0/−2) lies 3.66 eV above the valence-band top and 0.85 eV below the conduction-band bottom. It takes more than one electron at once (negative U), and there the charge −1 lies 0.22 eV higher. (−2/−4) lies 3.86 eV above the valence-band top and 0.65 eV below the conduction-band bottom. It takes more than one electron at once (negative U), and there the charge −3 lies 0.18 eV higher.", "At a charge of +2, its 4 nearest Bi (at first 2.27 Å away) move about 0.25 Å outwards, and its 4 nearest O (at first 2.64 Å away) move about 0.1 Å inwards. At a charge of 0, its 4 nearest Bi (at first 2.27 Å away) move by up to 0.2 Å outwards and 0.3 Å inwards, and its 4 nearest O (at first 2.64 Å away) move about 0.05 Å inwards. At a charge of −2, its 4 nearest Bi (at first 2.27 Å away) move about 0.15 Å inwards, and its 4 nearest O (at first 2.64 Å away) move about 0.15 Å inwards. At a charge of −4, its 4 nearest Bi (at first 2.27 Å away) move by up to 0.2 Å outwards and 0.6 Å inwards, and its 4 nearest O (at first 2.64 Å away) move by up to 0.3 Å outwards and 0.2 Å inwards.", "Formation energy, not settled: 0.15 eV with the Fermi level in mid-gap (−4.36 eV at the valence-band top and −1.32 eV at the conduction-band bottom), under the conditions of growth that favour the defect most, with a chemical potential, counted from the element at 0 K, of −2.27 eV for O, in equilibrium with elemental Bi and solid Bi₇O₅F₁₁ from the Materials Project. Under the conditions that favour it least, it costs 1.17 eV more. Where the energy is below zero, the defect would form until it had moved the Fermi level.", "At a charge of 0 the defect can capture a hole from the valence-band top, which frees 2.65 eV. Its luminescence isn't settled, since its levels aren't, so these numbers are only for information. The atoms then move, by 4.5 amu^½ Å in mass-weighted distance, and give 0.94 eV to phonons, so the emission peaks at 1.71 eV. Of that relaxation, 0.38 eV is the correction for the cell's size, mostly for the ions' polarisation beyond it. The motion and its forces are only those within the cell. By the forces that set off that motion, the phonons' mean energy is 36 meV, and so the Huang–Rhys factor is 27. That makes the band 0.43 eV wide at half its height in the cold, and 0.56 eV at 300 K. The two states' parabolas cross 0.77 eV up, which is the classical barrier to capture without light. Any error in HSE06's gap passes into these energies. This capture is at the level (+1/0), 2.65 eV above the valence-band top and 1.86 eV below the conduction-band bottom. That isn't among the levels above, since the state at a charge of +1 misses being stable by 0.37 eV where it comes nearest. In that state, with one unpaired electron and 62% of the atoms' spin on two Bi, its 4 nearest Bi (at first 2.27 Å away) move by up to 0.2 Å outwards and 0.1 Å inwards, and its 4 nearest O (at first 2.64 Å away) move about 0.1 Å inwards.", "At a charge of −4 at least one starting structure didn't settle, or rearranged the whole cell, and is left out. At a charge of −4 the defect has more electrons than its kind usually holds. The extra electrons may be trapped on the host's atoms beside it, and no run shows whether they would be lower if trapped far away.", "These further numbers aren't settled. Another state at a charge of −4 isn't counted, since the whole cell rearranged. If it is counted, then by r²SCAN's own states, at +2, +1, 0, −1, −2, −3 and −4, (−2/−4) lies 0.72 eV below the conduction-band bottom. A rearranged cell's energy may include the 0.19 eV that the perfect supercell gains too.", "Another form of this crystal is 2 meV per atom lower, so this one may be unstable to a distortion that this supercell can't hold.", "The remaining notes are on the crystal's structure and ground state.", "Without spin–orbit coupling, a wide gap in r²SCAN of an oxide of Bi is typically within about 10% of the measured edge of absorption."]}, "run_times": {"this_property": ["Our DFT code, r²SCAN single point, 2 runs (6 atoms): 4 s (100 k-points) and 9 s (392 k-points) on 4 vCPUs.", "Our DFT code, HSE06 single point with band energies (6 atoms, 75 k-points, bands at 2 k-points): 11 s on 16 vCPUs (AMD EPYC).", "Our DFT code, r²SCAN single point with band energies (6 atoms, 216 k-points, bands at 4 k-points): 7 s on 4 vCPUs (AMD EPYC).", "Our DFT code, r²SCAN DFPT Γ-point phonons, permittivity and Born charges with their ground state (6 atoms, 100 k-points, further k-points of its own for the field's response): 23 s on 4 vCPUs (AMD EPYC).", "Our DFT code, r²SCAN DFPT Γ-point phonons with their ground state (6 atoms, 384 k-points): 15 s on 16 vCPUs (AMD EPYC).", "pydefect, finite-size charge corrections, 23 runs: 2 to 3 s each on 4 vCPUs, summing to 53 s.", "Its runs, timed or not, include those on the perfect crystal, and any on an element, but not those behind its hull of competing phases."]}}